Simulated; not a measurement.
{"formula": "Ca5Al2P6", "space_group": "Pbam", "property": "elastic stiffness", "method": {"name": "r²SCAN, from the stresses under strains of about 1% with the atoms relaxed, at 0 K", "program": "dft", "known_error": "In our tests of r²SCAN on semiconductors and insulators without moments, the bulk modulus was typically 6% from the measured one (167 crystals), and the shear modulus 4%, mostly too high (57)."}, "notes": ["The constants are the independent ones, in Voigt's notation, with x along a and y in the plane of a and b.", "The first three moduli are a polycrystal's, as Hill's means of Reuss's and Voigt's bounds, and they give the sound speeds and the Debye temperature. The hydrostatic bulk modulus is a single crystal's, in the limit of zero pressure. The minimum conductivity is Cahill's estimate of what vibrations alone would carry in the same solid fully disordered, at high temperature, and isn't the crystal's.", "An elastically stable crystal can still have unstable vibrations."], "values": {"bulk_modulus_GPa": 62.9, "shear_modulus_GPa": 44.3, "young_modulus_GPa": 108, "poisson_ratio": 0.21, "elastically_stable": true, "elastic_constants_GPa": {"C11": 138, "C12": 21.9, "C13": 27.7, "C22": 118, "C23": 38.7, "C33": 135, "C44": 40.7, "C55": 39.1, "C66": 42.8}, "density_g_per_cm3": 2.56, "hydrostatic_bulk_modulus_GPa": 62.7, "bulk_modulus_bounds_GPa": [62.7, 63.1], "shear_modulus_bounds_GPa": [43.9, 44.7], "universal_anisotropy_index": 0.1, "bulk_over_shear_modulus": 1.42, "young_moduli_along_x_y_z_GPa": [131, 105, 119], "linear_compressibilities_along_x_y_z_per_TPa": [5.36, 5.98, 4.59], "longitudinal_sound_speed_km_per_s": 6.9, "transverse_sound_speed_km_per_s": 4.16, "mean_sound_speed_km_per_s": 4.6, "debye_temperature_K": 489, "minimum_lattice_thermal_conductivity_W_per_m_K": 1.1}, "structure": {"cell": {"a": 11.111, "b": 12.765, "c": 4.026}, "sites": [["Ca", "2a", 0, 0, 0], ["Ca", "4g", 0.0891, 0.2536, 0], ["Ca", "4g", 0.1782, 0.5101, 0], ["Al", "4h", 0.1707, 0.7115, 0.5], ["P", "4g", 0.1592, 0.8134, 0], ["P", "4h", 0.0139, 0.4121, 0.5], ["P", "4h", 0.1594, 0.1008, 0.5]], "relaxed_in": "r²SCAN", "starting_structure": "a calculated one from the Alexandria database"}, "ground_state": {"method": "r²SCAN", "program": "dft", "energy_above_hull_meV_per_atom": 12, "magnetic_order": "none"}, "notes_on_the_results": {"notes": ["The remaining notes are on the crystal's structure and ground state.", "At its size, the gap in r²SCAN is typically 20 to 40% too narrow, by our tests, and can be under half the real one."]}, "run_times": {"this_property": ["r²SCAN relaxation in a fixed cell for the elastic constants, 7 runs (26 atoms, 96 k-points): from 34 s (3 steps) to 71 s (6 steps) on 16 vCPUs (AMD EPYC), summing to 6.1 min."]}}